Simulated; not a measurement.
{"subject": "A step of wet etching: the Si–O bond of SiF₃–OSi(OH)F₂, attacked in water by water, helped by H₃PO₄, with 3 further water molecules", "context": "The cluster is a free molecule that stands for one site of SiO₂, with no lattice to hold it. The etchant is met in hot phosphoric acid. Clusters and etchants are crossed systematically, so this needn't be a workable etch, and one step's rate isn't a film's etch rate.", "cluster_smiles": "O[Si](F)(F)[O:2][Si:1](F)(F)F", "etchant_smiles": "[OH2:3].OP(O)(O)=O", "numbered_atoms": "1 is the centre, 2 leaves it, and 3 or an atom like it attacks. Protons on N, O, S and halogens are free to move, so the names are of the starting forms.", "total_charge": 0, "method": {"search": "A learned potential (OrbMol-v2), with a correction for the solvent that we fitted to DFT, searched at random for the complexes, intermediates and saddles, with protons passing directly or by way of the other molecules. It kept only paths on which the named etchant breaks the named bond, though a water may bind the centre too, and which leave the cluster's other bonds whole. So an attack by another of the molecules, on another bond or on a capping group may be faster. Most of that search ran on a quicker network that we taught to copy the potential, which then refined the lowest. All structures are closed shells, so no path by way of radicals, or of the solid's own electrons and holes, was searched.", "structures_and_vibrations": "B3LYP-D4 in PySCF, in a C-PCM continuum of water with SMD's radii (but at least 2 Å for metals), then converged the lowest candidates, followed each saddle downhill to both its ends by relaxations in short steps, and gave the vibrations, by differences of its forces. Its basis is def2-SVP on H to F, and def2-TZVP on heavier atoms without the main groups' f functions, with diffuse functions on N, chalcogens and halogens. Every structure, vibration and energy here is from DFT or beyond. ", "energies": "Final energies are single points by PySCF, in the def2-TZVPD basis with density fitting, in SMD's continuum of water at 25 °C, with SMD18's radii for Br and I and at least 2 Å for each metal. Elements past Kr have def2's scalar-relativistic core potentials, and there is no other relativity, no spin–orbit coupling and no counterpoise correction. The second continuum is C-PCM, with 1.2 times the van der Waals radii (1.32 Å for H, and at least 2.4 Å for metals) and no surface tensions. The values in a vacuum are on the same structures. There most ions with two or more negative charges don't bind their last electrons, which only the basis holds in. CCSD(T) is a composite estimate of its basis limit in a vacuum, with ωB97M-V's solvation energy added: Hartree–Fock in quadruple zeta, MP2's correlation extrapolated from triple and quadruple zeta (both by PySCF), and Psi4's DLPNO-CCSD(T) less its local MP2 in triple zeta, with its normal cut-offs, but for a tight one on pairs and looser ones on triples. The bases are jun-cc-pV(n+d)Z for H, B to F and Al to Cl, cc-pwCVnZ for the d block, and aug-cc-pwCVnZ less its highest diffuse shell for the heavier p block, with core potentials from Cu on. The d block's outer cores and the heavier p block's d shells are correlated, and other cores are frozen. On 14 small reactions of ours, the local approximation was 0.014 eV (0.6% of their mean size) from canonical CCSD(T) on average, and at most 0.04 eV (3%), and bound every complex a little too weakly.", "charges_and_bond_orders": "Charges, Wiberg's bond orders (both in intrinsic atomic orbitals) and frontier levels are ωB97M-V's in SMD. Atoms are numbered by their lines in that point's own structure, and angles are in degrees.", "free_energies": "A free energy adds to each method's energy the zero-point and thermal terms of a rigid rotor and harmonic oscillator, with Grimme's free-rotor entropy for soft modes, at 1 mol/L. Each state is the lowest arrangement that was found for it, with no symmetry number or entropy of conformers, so values are for one bond. Changes of conformer and of hydrogen bonds, the moves of protons away from an intermediate's centre or within the reactants' and products' complexes, and a metal's uptake of water are all taken to be fast.", "barriers_and_rates": "The barrier is the largest rise in free energy along the path, from the separate reactants, their complex, or any intermediate that is reached before that rise's top. B3LYP-D4, with estimated thermal terms, judges which minima off the path are so reached. But where such a minimum seemed deep enough to raise the barrier, and its way in lay within about 30 kJ/mol of that top, ωB97M-V at 25 °C settles it for all methods. Every method's barrier is along the path that is lowest by ωB97M-V, which needn't be its own lowest. Rates are Eyring's, with no tunnelling or recrossing. The continuum is that of pure water at 25 °C at every temperature, which is a rough stand-in for a hot or concentrated bath, and its own entropy is counted in the energy. Bringing molecules together costs a gas's entropy here, so a barrier from the separate reactants probably grows too fast with temperature, by roughly 15 kJ/mol in 100 K, and these rates give no reliable activation energy."}, "known_errors": "These calculations missed their check against measurements, in every method. On 31 measured rates of molecules in water, ωB97M-V's barriers are 13 kJ/mol (17%) off on average, which is over a hundredfold in rate. It orders 49 of 53 clearly different pairs of molecules' rates rightly, but its differences are about as far off as the measured ones are large. Against 19 etch rates of Si, Ge and their compounds, each taken as one site's barrier, it's 27 kJ/mol (30%) off, and orders only 16 of 21 clear pairs rightly, so it doesn't predict selectivities. Its 22 activation energies are 30 kJ/mol (51%) too low on average. No molecule tested an oxidation, fluoride's attack on Si, or any bond of Si or Ge but Si–O, and nothing tested HfO₂, ZrO₂, a low-k film or any III–V compound but AlN. For Si–O bonds, ωB97M-V's barriers are 13 kJ/mol (19%) too high on average for four methylsiloxanes with H₃O⁺ and OH⁻, but 30 (30%) too low against six etch rates of silica. Water's own path also runs in such a bath, so a barrier above water's doesn't mean that this etchant slows the step. In our own tests, three new searches in place of the one, with an earlier and less thorough way of following them up, moved 102 barriers by 4 kJ/mol (6%) on average, 13 of them by over 10, and by at most 26. Converging and vibrating the structures again in a triple-zeta basis on every atom moved 21 smaller cases' barriers by 1.2 kJ/mol (1.4%) on average, and by at most 4. The forces leave out the grid's response. Adding it, on a finer grid, moved 34 structures' free energies by 0.3 kJ/mol on average (0.4% of a typical barrier), and by at most 3.", "separate_reactants": {"about": "The zero of every level is the cluster alone at 1 mol/L, and the etchant together with its waters at 1 mol/L, each in the continuum.", "cluster": {"centre": "Si6", "centre's_charge": 2.18, "centre's_neighbours": [{"atoms": "Si6–O5", "group": "O(Si), which leaves", "length_ang": 1.583, "bond_order": 0.75, "charge": -1.03, "hydrogen_bonds_accepted": 0}, {"atoms": "Si6–F7", "group": "F", "length_ang": 1.579, "bond_order": 0.67, "charge": -0.56, "hydrogen_bonds_accepted": 0, "angle_from_the_leaving_atom": 111}, {"atoms": "Si6–F8", "group": "F", "length_ang": 1.579, "bond_order": 0.67, "charge": -0.56, "hydrogen_bonds_accepted": 0, "angle_from_the_leaving_atom": 111}, {"atoms": "Si6–F9", "group": "F", "length_ang": 1.579, "bond_order": 0.67, "charge": -0.56, "hydrogen_bonds_accepted": 0, "angle_from_the_leaving_atom": 111}], "highest_filled_eV": -12.873, "lowest_empty_eV": 0.439, "imaginary_modes_counted_as_real_per_cm": ["33i", "20i"]}, "etchant_with_its_waters": {"molecules": "H₃PO₄ + 4 H₂O", "highest_filled_eV": -11.133}}, "mechanism": "associative: the centre takes a new group, and the bond breaks afterwards", "lowest_path_found": [{"point": "the reactants' complex", "molecules": "Si₂HO₂F₅ + H₃PO₄ + 4 H₂O", "free_energy_at_25_C_kJ_per_mol": {"ωB97M-V": 3.3, "PBE0-D3(BJ)": 1.9, "r²SCAN-D4": -4.3, "LC-ωPBE-D3(BJ)": 4.3, "ωB97M-V in C-PCM": 9.0}, "energy_without_thermal_terms_by_ωB97M-V_kJ_per_mol": -55.3, "centre": "Si6", "centre's_charge": 2.15, "centre's_neighbours": [{"atoms": "Si6–O5", "group": "O(Si), which leaves", "length_ang": 1.589, "bond_order": 0.75, "charge": -1.02, "hydrogen_bonds_accepted": 0}, {"atoms": "Si6–F7", "group": "F", "length_ang": 1.587, "bond_order": 0.66, "charge": -0.57, "hydrogen_bonds_accepted": 0, "angle_from_the_leaving_atom": 108}, {"atoms": "Si6–F8", "group": "F", "length_ang": 1.58, "bond_order": 0.67, "charge": -0.56, "hydrogen_bonds_accepted": 0, "angle_from_the_leaving_atom": 114}, {"atoms": "Si6–F9", "group": "F", "length_ang": 1.58, "bond_order": 0.67, "charge": -0.56, "hydrogen_bonds_accepted": 0, "angle_from_the_leaving_atom": 114}]}, {"point": "held point 1", "what": "No lower saddle was found for this part, in which Si6–O16 forms. In its place this is the structure relaxed with Si6–O16 held apart, from which DFT falls to the bonded side when it's let go.", "force_left_on_that_bond_eV_per_ang": 0.06, "free_energy_at_25_C_kJ_per_mol": {"ωB97M-V": 19.1, "PBE0-D3(BJ)": 13.7, "r²SCAN-D4": 10.4, "LC-ωPBE-D3(BJ)": 17.6, "ωB97M-V in C-PCM": 19.5}, "energy_without_thermal_terms_by_ωB97M-V_kJ_per_mol": -37.3, "centre": "Si6", "centre's_charge": 2.16, "centre's_neighbours": [{"atoms": "Si6–O5", "group": "O(Si), which leaves", "length_ang": 1.582, "bond_order": 0.75, "charge": -1.02, "hydrogen_bonds_accepted": 0}, {"atoms": "Si6–F7", "group": "F", "length_ang": 1.579, "bond_order": 0.67, "charge": -0.56, "hydrogen_bonds_accepted": 0, "angle_from_the_leaving_atom": 112}, {"atoms": "Si6–F8", "group": "F", "length_ang": 1.58, "bond_order": 0.67, "charge": -0.56, "hydrogen_bonds_accepted": 0, "angle_from_the_leaving_atom": 112}, {"atoms": "Si6–F9", "group": "F", "length_ang": 1.583, "bond_order": 0.67, "charge": -0.56, "hydrogen_bonds_accepted": 0, "angle_from_the_leaving_atom": 110}, {"atoms": "Si6–O16", "group": "OH₂", "length_ang": 3.368, "bond_order": 0, "charge": -0.77, "hydrogen_bonds_accepted": 1, "angle_from_the_leaving_atom": 71}], "other_imaginary_modes_counted_as_real_per_cm": ["24i"]}, {"point": "intermediate 1", "what": "an adduct", "molecules": "Si₂H₃O₃F₅ + H₃PO₄ + 3 H₂O", "free_energy_at_25_C_kJ_per_mol": {"ωB97M-V": 7.4, "PBE0-D3(BJ)": 2.1, "r²SCAN-D4": -0.2, "LC-ωPBE-D3(BJ)": 3.5, "ωB97M-V in C-PCM": 10.6}, "energy_without_thermal_terms_by_ωB97M-V_kJ_per_mol": -65.1, "centre": "Si6", "centre's_charge": 2.06, "centre's_neighbours": [{"atoms": "Si6–O5", "group": "O(Si), which leaves", "length_ang": 1.639, "bond_order": 0.67, "charge": -1.03, "hydrogen_bonds_accepted": 0}, {"atoms": "Si6–F7", "group": "F", "length_ang": 1.657, "bond_order": 0.57, "charge": -0.62, "hydrogen_bonds_accepted": 0, "angle_from_the_leaving_atom": 94}, {"atoms": "Si6–F8", "group": "F", "length_ang": 1.618, "bond_order": 0.62, "charge": -0.59, "hydrogen_bonds_accepted": 0, "angle_from_the_leaving_atom": 123}, {"atoms": "Si6–F9", "group": "F", "length_ang": 1.639, "bond_order": 0.58, "charge": -0.57, "hydrogen_bonds_accepted": 1, "angle_from_the_leaving_atom": 117}, {"atoms": "Si6–O18", "group": "OH₂", "length_ang": 1.848, "bond_order": 0.44, "charge": -0.71, "hydrogen_bonds_accepted": 0, "angle_from_the_leaving_atom": 88}]}, {"point": "saddle 1", "what": "Between the two ends of its descents, H25 moves from O16 to O17.", "unstable_mode_per_cm": "331i", "that_mode_mostly_changes": ["O17–H25", "O16–H25"], "free_energy_at_25_C_kJ_per_mol": {"ωB97M-V": 8.6, "PBE0-D3(BJ)": 3.5, "r²SCAN-D4": -3.1, "LC-ωPBE-D3(BJ)": 3.7, "ωB97M-V in C-PCM": 14.6}, "energy_without_thermal_terms_by_ωB97M-V_kJ_per_mol": -59.2, "centre": "Si6", "centre's_charge": 2.04, "centre's_neighbours": [{"atoms": "Si6–O5", "group": "O(Si), which leaves", "length_ang": 1.668, "bond_order": 0.64, "charge": -1.02, "hydrogen_bonds_accepted": 0}, {"atoms": "Si6–F7", "group": "F", "length_ang": 1.673, "bond_order": 0.53, "charge": -0.64, "hydrogen_bonds_accepted": 0, "angle_from_the_leaving_atom": 92}, {"atoms": "Si6–F8", "group": "F", "length_ang": 1.694, "bond_order": 0.51, "charge": -0.64, "hydrogen_bonds_accepted": 0, "angle_from_the_leaving_atom": 92}, {"atoms": "Si6–F9", "group": "F", "length_ang": 1.631, "bond_order": 0.61, "charge": -0.59, "hydrogen_bonds_accepted": 0, "angle_from_the_leaving_atom": 119}, {"atoms": "Si6–O16", "group": "OH₂", "length_ang": 1.707, "bond_order": 0.6, "charge": -0.77, "hydrogen_bonds_accepted": 0, "angle_from_the_leaving_atom": 119}], "other_changing_bonds": [{"atoms": "O16–H25", "length_ang": 1.155, "bond_order": 0.46}, {"atoms": "O17–H25", "length_ang": 1.263, "bond_order": 0.37}]}, {"point": "intermediate 2", "what": "an adduct", "molecules": "Si₂H₂O₃F₅⁻ + H₃PO₄ + H₃O⁺ + 2 H₂O", "free_energy_at_25_C_kJ_per_mol": {"ωB97M-V": 0.0, "PBE0-D3(BJ)": -4.1, "r²SCAN-D4": -11.3, "LC-ωPBE-D3(BJ)": -6.0, "ωB97M-V in C-PCM": 14.0}, "energy_without_thermal_terms_by_ωB97M-V_kJ_per_mol": -70.7, "centre": "Si6", "centre's_charge": 2.02, "centre's_neighbours": [{"atoms": "Si6–O5", "group": "O(Si), which leaves", "length_ang": 1.667, "bond_order": 0.64, "charge": -1.03, "hydrogen_bonds_accepted": 0}, {"atoms": "Si6–F7", "group": "F", "length_ang": 1.691, "bond_order": 0.52, "charge": -0.64, "hydrogen_bonds_accepted": 0, "angle_from_the_leaving_atom": 92}, {"atoms": "Si6–F8", "group": "F", "length_ang": 1.719, "bond_order": 0.48, "charge": -0.61, "hydrogen_bonds_accepted": 1, "angle_from_the_leaving_atom": 90}, {"atoms": "Si6–F9", "group": "F", "length_ang": 1.632, "bond_order": 0.61, "charge": -0.59, "hydrogen_bonds_accepted": 0, "angle_from_the_leaving_atom": 118}, {"atoms": "Si6–O17", "group": "OH", "length_ang": 1.674, "bond_order": 0.67, "charge": -0.84, "hydrogen_bonds_accepted": 1, "angle_from_the_leaving_atom": 121}]}, {"point": "saddle 2", "what": "Between the two ends of its descents, H24 moves from O14 to O5.", "unstable_mode_per_cm": "291i", "that_mode_mostly_changes": ["O14–H24", "O5–H24"], "free_energy_at_25_C_kJ_per_mol": {"ωB97M-V": 30.6, "PBE0-D3(BJ)": 27.7, "r²SCAN-D4": 20.5, "LC-ωPBE-D3(BJ)": 26.8, "ωB97M-V in C-PCM": 40.7}, "energy_without_thermal_terms_by_ωB97M-V_kJ_per_mol": -29.4, "note": "By ωB97M-V, with the thermal terms, it lies under a neighbouring minimum, and so is no barrier from that side.", "centre": "Si6", "centre's_charge": 2.03, "centre's_neighbours": [{"atoms": "Si6–O5", "group": "OH(Si), which leaves", "length_ang": 1.925, "bond_order": 0.38, "charge": -0.91, "hydrogen_bonds_accepted": 0}, {"atoms": "Si6–F7", "group": "F", "length_ang": 1.656, "bond_order": 0.56, "charge": -0.62, "hydrogen_bonds_accepted": 0, "angle_from_the_leaving_atom": 174}, {"atoms": "Si6–F8", "group": "F", "length_ang": 1.633, "bond_order": 0.58, "charge": -0.58, "hydrogen_bonds_accepted": 1, "angle_from_the_leaving_atom": 85}, {"atoms": "Si6–F9", "group": "F", "length_ang": 1.624, "bond_order": 0.6, "charge": -0.58, "hydrogen_bonds_accepted": 0, "angle_from_the_leaving_atom": 85}, {"atoms": "Si6–O18", "group": "OH", "length_ang": 1.624, "bond_order": 0.79, "charge": -0.92, "hydrogen_bonds_accepted": 0, "angle_from_the_leaving_atom": 91}], "other_changing_bonds": [{"atoms": "O5–H24", "length_ang": 1.153, "bond_order": 0.45}, {"atoms": "O14–H24", "length_ang": 1.257, "bond_order": 0.36}]}, {"point": "intermediate 3", "what": "an adduct", "molecules": "Si₂H₃O₃F₅ + H₃PO₄ + 3 H₂O", "free_energy_at_25_C_kJ_per_mol": {"ωB97M-V": 32.6, "PBE0-D3(BJ)": 31.0, "r²SCAN-D4": 25.0, "LC-ωPBE-D3(BJ)": 30.3, "ωB97M-V in C-PCM": 41.9}, "energy_without_thermal_terms_by_ωB97M-V_kJ_per_mol": -31.1, "centre": "Si6", "centre's_charge": 2.04, "centre's_neighbours": [{"atoms": "Si6–O5", "group": "OH(Si), which leaves", "length_ang": 2.002, "bond_order": 0.33, "charge": -0.88, "hydrogen_bonds_accepted": 0}, {"atoms": "Si6–F7", "group": "F", "length_ang": 1.646, "bond_order": 0.57, "charge": -0.62, "hydrogen_bonds_accepted": 0, "angle_from_the_leaving_atom": 174}, {"atoms": "Si6–F8", "group": "F", "length_ang": 1.624, "bond_order": 0.59, "charge": -0.58, "hydrogen_bonds_accepted": 1, "angle_from_the_leaving_atom": 83}, {"atoms": "Si6–F9", "group": "F", "length_ang": 1.617, "bond_order": 0.61, "charge": -0.58, "hydrogen_bonds_accepted": 0, "angle_from_the_leaving_atom": 84}, {"atoms": "Si6–O18", "group": "OH", "length_ang": 1.617, "bond_order": 0.8, "charge": -0.92, "hydrogen_bonds_accepted": 0, "angle_from_the_leaving_atom": 90}]}, {"point": "saddle 3", "what": "Between the two ends of its descents, Si6–O5 breaks.", "unstable_mode_per_cm": "124i", "that_mode_mostly_changes": ["O5–Si6"], "free_energy_at_25_C_kJ_per_mol": {"ωB97M-V": 37.8, "PBE0-D3(BJ)": 38.3, "r²SCAN-D4": 32.3, "LC-ωPBE-D3(BJ)": 39.5, "ωB97M-V in C-PCM": 43.6}, "energy_without_thermal_terms_by_ωB97M-V_kJ_per_mol": -26.9, "centre": "Si6", "centre's_charge": 2.07, "centre's_neighbours": [{"atoms": "Si6–O5", "group": "OH(Si), which leaves", "length_ang": 2.178, "bond_order": 0.24, "charge": -0.88, "hydrogen_bonds_accepted": 0}, {"atoms": "Si6–F7", "group": "F", "length_ang": 1.629, "bond_order": 0.6, "charge": -0.6, "hydrogen_bonds_accepted": 0, "angle_from_the_leaving_atom": 176}, {"atoms": "Si6–F8", "group": "F", "length_ang": 1.6, "bond_order": 0.64, "charge": -0.57, "hydrogen_bonds_accepted": 0, "angle_from_the_leaving_atom": 81}, {"atoms": "Si6–F9", "group": "F", "length_ang": 1.605, "bond_order": 0.62, "charge": -0.57, "hydrogen_bonds_accepted": 0, "angle_from_the_leaving_atom": 80}, {"atoms": "Si6–O10", "group": "OH", "length_ang": 1.62, "bond_order": 0.77, "charge": -0.88, "hydrogen_bonds_accepted": 1, "angle_from_the_leaving_atom": 84}]}, {"point": "the products' complex", "molecules": "SiH₃O₂F₃ + SiH₂O₂F₂ + H₃PO₄ + 2 H₂O", "free_energy_at_25_C_kJ_per_mol": {"ωB97M-V": 16.3, "PBE0-D3(BJ)": 15.5, "r²SCAN-D4": 10.6, "LC-ωPBE-D3(BJ)": 14.8, "ωB97M-V in C-PCM": 22.3}, "energy_without_thermal_terms_by_ωB97M-V_kJ_per_mol": -57.5, "centre": "Si6", "centre's_charge": 2.04, "centre's_neighbours": [{"atoms": "Si6–O5", "group": "OH(Si), which leaves", "length_ang": 3.883, "bond_order": 0, "charge": -0.93, "hydrogen_bonds_accepted": 0}, {"atoms": "Si6–F7", "group": "F", "length_ang": 1.617, "bond_order": 0.61, "charge": -0.58, "hydrogen_bonds_accepted": 0}, {"atoms": "Si6–F8", "group": "F", "length_ang": 1.617, "bond_order": 0.61, "charge": -0.59, "hydrogen_bonds_accepted": 0}, {"atoms": "Si6–F9", "group": "F", "length_ang": 1.657, "bond_order": 0.57, "charge": -0.62, "hydrogen_bonds_accepted": 0}, {"atoms": "Si6–O10", "group": "OH", "length_ang": 1.643, "bond_order": 0.72, "charge": -0.88, "hydrogen_bonds_accepted": 1}, {"atoms": "Si6–O17", "group": "OH₂", "length_ang": 1.91, "bond_order": 0.39, "charge": -0.7, "hydrogen_bonds_accepted": 0}]}], "barrier": {"at_25_C_kJ_per_mol": {"ωB97M-V": 50.1, "PBE0-D3(BJ)": 50.1, "r²SCAN-D4": 49.4, "LC-ωPBE-D3(BJ)": 55.4, "ωB97M-V in C-PCM": 45.8}, "range_over_the_methods_kJ_per_mol": 9.6, "that_range_as_percent_of_ωB97M-V's_barrier": 19, "by_ωB97M-V_it_runs": "from intermediate 7, a side well that is reached more easily than that top, to saddle 3", "its_parts_by_ωB97M-V_kJ_per_mol": {"energy_in_a_vacuum": 43.1, "the_continuum": 1.9, "zero_point_energy": 2.3, "thermal_enthalpy": -3.1, "minus_T_times_entropy": 5.9}, "the_same_rise_by_the_structures'_B3LYP-D4_kJ_per_mol": 52.4}, "rates": [{"celsius": 25, "barrier_by_ωB97M-V_kJ_per_mol": 50.1, "log10_of_the_rate_per_second_with_1_mol_per_L_of_etchant": {"ωB97M-V": 4.0, "PBE0-D3(BJ)": 4.0, "r²SCAN-D4": 4.1, "LC-ωPBE-D3(BJ)": 3.1, "ωB97M-V in C-PCM": 4.8}, "log10_of_the_dilute_rate_constant_from_the_separate_reactants_by_ωB97M-V_L_per_mol_s": 6.2}, {"celsius": 80, "barrier_by_ωB97M-V_kJ_per_mol": 51.2, "log10_of_the_rate_per_second_with_1_mol_per_L_of_etchant": {"ωB97M-V": 5.3, "PBE0-D3(BJ)": 5.3, "r²SCAN-D4": 5.4, "LC-ωPBE-D3(BJ)": 4.5, "ωB97M-V in C-PCM": 4.7}}, {"celsius": 160, "barrier_by_ωB97M-V_kJ_per_mol": 66.8, "log10_of_the_rate_per_second_with_1_mol_per_L_of_etchant": {"ωB97M-V": 4.9, "PBE0-D3(BJ)": 4.8, "r²SCAN-D4": 5.6, "LC-ωPBE-D3(BJ)": 4.7, "ωB97M-V in C-PCM": 4.2}}], "another_path": {"mechanism": "associative: the centre takes a new group, and the bond breaks afterwards", "points": ["the reactants' complex", "held point 1", "intermediate 1", {"point": "saddle 4", "what": "Between the two ends of its descents, Si6–O16 forms.", "unstable_mode_per_cm": "57i", "that_mode_mostly_changes": ["Si6–O16"], "free_energy_at_25_C_kJ_per_mol": {"ωB97M-V": 18.3, "PBE0-D3(BJ)": 20.4, "r²SCAN-D4": 12.8, "LC-ωPBE-D3(BJ)": 17.4, "ωB97M-V in C-PCM": 26.6}, "energy_without_thermal_terms_by_ωB97M-V_kJ_per_mol": -52.8, "centre": "Si6", "centre's_charge": 2.04, "centre's_neighbours": [{"atoms": "Si6–O5", "group": "O(Si), which leaves", "length_ang": 1.662, "bond_order": 0.63, "charge": -1.03, "hydrogen_bonds_accepted": 0}, {"atoms": "Si6–F7", "group": "F", "length_ang": 1.617, "bond_order": 0.6, "charge": -0.6, "hydrogen_bonds_accepted": 0, "angle_from_the_leaving_atom": 107}, {"atoms": "Si6–F8", "group": "F", "length_ang": 1.661, "bond_order": 0.57, "charge": -0.62, "hydrogen_bonds_accepted": 0, "angle_from_the_leaving_atom": 92}, {"atoms": "Si6–F9", "group": "F", "length_ang": 1.64, "bond_order": 0.59, "charge": -0.6, "hydrogen_bonds_accepted": 0, "angle_from_the_leaving_atom": 147}, {"atoms": "Si6–O16", "group": "OH₂", "length_ang": 2.938, "bond_order": 0.05, "charge": -0.7, "hydrogen_bonds_accepted": 1, "angle_from_the_leaving_atom": 78}, {"atoms": "Si6–O17", "group": "OH₂", "length_ang": 1.826, "bond_order": 0.46, "charge": -0.71, "hydrogen_bonds_accepted": 0, "angle_from_the_leaving_atom": 86}]}, {"point": "intermediate 4", "what": "an adduct", "molecules": "Si₂H₅O₄F₅ + H₂PO₄⁻ + H₃O⁺ + H₂O", "free_energy_at_25_C_kJ_per_mol": {"ωB97M-V": 11.0, "PBE0-D3(BJ)": 15.4, "r²SCAN-D4": 4.5, "LC-ωPBE-D3(BJ)": 6.8, "ωB97M-V in C-PCM": 28.9}, "energy_without_thermal_terms_by_ωB97M-V_kJ_per_mol": -74.2, "centre": "Si6", "centre's_charge": 1.97, "centre's_neighbours": [{"atoms": "Si6–O5", "group": "O(Si), which leaves", "length_ang": 1.714, "bond_order": 0.55, "charge": -1.03, "hydrogen_bonds_accepted": 0}, {"atoms": "Si6–F7", "group": "F", "length_ang": 1.669, "bond_order": 0.54, "charge": -0.62, "hydrogen_bonds_accepted": 0, "angle_from_the_leaving_atom": 94}, {"atoms": "Si6–F8", "group": "F", "length_ang": 1.671, "bond_order": 0.54, "charge": -0.63, "hydrogen_bonds_accepted": 0, "angle_from_the_leaving_atom": 171}, {"atoms": "Si6–F9", "group": "F", "length_ang": 1.69, "bond_order": 0.51, "charge": -0.6, "hydrogen_bonds_accepted": 1, "angle_from_the_leaving_atom": 93}, {"atoms": "Si6–O10", "group": "OH₂", "length_ang": 1.873, "bond_order": 0.42, "charge": -0.7, "hydrogen_bonds_accepted": 0, "angle_from_the_leaving_atom": 87}, {"atoms": "Si6–O17", "group": "OH₂", "length_ang": 1.877, "bond_order": 0.41, "charge": -0.69, "hydrogen_bonds_accepted": 0, "angle_from_the_leaving_atom": 86}]}, {"point": "saddle 5", "what": "Between the two ends of its descents, H30 moves from O18 to O5.", "unstable_mode_per_cm": "274i", "that_mode_mostly_changes": ["O18–H30", "O5–H30"], "free_energy_at_25_C_kJ_per_mol": {"ωB97M-V": 37.5, "PBE0-D3(BJ)": 40.7, "r²SCAN-D4": 26.9, "LC-ωPBE-D3(BJ)": 33.0, "ωB97M-V in C-PCM": 58.5}, "energy_without_thermal_terms_by_ωB97M-V_kJ_per_mol": -42.7, "note": "By ωB97M-V, with the thermal terms, it lies under a neighbouring minimum, and so is no barrier from that side.", "centre": "Si6", "centre's_charge": 1.98, "centre's_neighbours": [{"atoms": "Si6–O5", "group": "OH(Si), which leaves", "length_ang": 1.89, "bond_order": 0.4, "charge": -0.89, "hydrogen_bonds_accepted": 0}, {"atoms": "Si6–F7", "group": "F", "length_ang": 1.662, "bond_order": 0.54, "charge": -0.61, "hydrogen_bonds_accepted": 0, "angle_from_the_leaving_atom": 87}, {"atoms": "Si6–F8", "group": "F", "length_ang": 1.658, "bond_order": 0.55, "charge": -0.62, "hydrogen_bonds_accepted": 0, "angle_from_the_leaving_atom": 175}, {"atoms": "Si6–F9", "group": "F", "length_ang": 1.656, "bond_order": 0.56, "charge": -0.62, "hydrogen_bonds_accepted": 0, "angle_from_the_leaving_atom": 90}, {"atoms": "Si6–O10", "group": "OH₂", "length_ang": 1.815, "bond_order": 0.47, "charge": -0.71, "hydrogen_bonds_accepted": 0, "angle_from_the_leaving_atom": 87}, {"atoms": "Si6–O17", "group": "OH₂", "length_ang": 1.842, "bond_order": 0.44, "charge": -0.7, "hydrogen_bonds_accepted": 0, "angle_from_the_leaving_atom": 87}], "other_changing_bonds": [{"atoms": "O5–H30", "length_ang": 1.141, "bond_order": 0.48}, {"atoms": "O18–H30", "length_ang": 1.298, "bond_order": 0.34}]}, {"point": "intermediate 5", "what": "an adduct", "molecules": "Si₂H₆O₄F₅⁺ + H₂PO₄⁻ + 2 H₂O", "free_energy_at_25_C_kJ_per_mol": {"ωB97M-V": 38.8, "PBE0-D3(BJ)": 42.5, "r²SCAN-D4": 29.5, "LC-ωPBE-D3(BJ)": 35.1, "ωB97M-V in C-PCM": 57.7}, "energy_without_thermal_terms_by_ωB97M-V_kJ_per_mol": -43.7, "centre": "Si6", "centre's_charge": 1.98, "centre's_neighbours": [{"atoms": "Si6–O5", "group": "OH(Si), which leaves", "length_ang": 1.917, "bond_order": 0.38, "charge": -0.87, "hydrogen_bonds_accepted": 0}, {"atoms": "Si6–F7", "group": "F", "length_ang": 1.66, "bond_order": 0.55, "charge": -0.61, "hydrogen_bonds_accepted": 0, "angle_from_the_leaving_atom": 86}, {"atoms": "Si6–F8", "group": "F", "length_ang": 1.654, "bond_order": 0.56, "charge": -0.62, "hydrogen_bonds_accepted": 0, "angle_from_the_leaving_atom": 175}, {"atoms": "Si6–F9", "group": "F", "length_ang": 1.654, "bond_order": 0.56, "charge": -0.62, "hydrogen_bonds_accepted": 0, "angle_from_the_leaving_atom": 89}, {"atoms": "Si6–O10", "group": "OH₂", "length_ang": 1.807, "bond_order": 0.47, "charge": -0.72, "hydrogen_bonds_accepted": 0, "angle_from_the_leaving_atom": 87}, {"atoms": "Si6–O17", "group": "OH₂", "length_ang": 1.838, "bond_order": 0.44, "charge": -0.7, "hydrogen_bonds_accepted": 0, "angle_from_the_leaving_atom": 86}]}, {"point": "saddle 6", "what": "Between the two ends of its descents, H27 moves from O17 to O15.", "unstable_mode_per_cm": "567i", "that_mode_mostly_changes": ["O17–H27", "O15–H27"], "free_energy_at_25_C_kJ_per_mol": {"ωB97M-V": 32.0, "PBE0-D3(BJ)": 36.0, "r²SCAN-D4": 22.4, "LC-ωPBE-D3(BJ)": 28.8, "ωB97M-V in C-PCM": 46.6}, "energy_without_thermal_terms_by_ωB97M-V_kJ_per_mol": -40.8, "note": "By ωB97M-V, with the thermal terms, it lies under a neighbouring minimum, and so is no barrier from that side.", "centre": "Si6", "centre's_charge": 1.98, "centre's_neighbours": [{"atoms": "Si6–O5", "group": "OH(Si), which leaves", "length_ang": 2.024, "bond_order": 0.31, "charge": -0.86, "hydrogen_bonds_accepted": 0}, {"atoms": "Si6–F7", "group": "F", "length_ang": 1.665, "bond_order": 0.54, "charge": -0.61, "hydrogen_bonds_accepted": 0, "angle_from_the_leaving_atom": 84}, {"atoms": "Si6–F8", "group": "F", "length_ang": 1.653, "bond_order": 0.56, "charge": -0.62, "hydrogen_bonds_accepted": 0, "angle_from_the_leaving_atom": 180}, {"atoms": "Si6–F9", "group": "F", "length_ang": 1.659, "bond_order": 0.55, "charge": -0.62, "hydrogen_bonds_accepted": 0, "angle_from_the_leaving_atom": 85}, {"atoms": "Si6–O10", "group": "OH₂", "length_ang": 1.804, "bond_order": 0.47, "charge": -0.71, "hydrogen_bonds_accepted": 0, "angle_from_the_leaving_atom": 86}, {"atoms": "Si6–O17", "group": "OH", "length_ang": 1.771, "bond_order": 0.52, "charge": -0.78, "hydrogen_bonds_accepted": 1, "angle_from_the_leaving_atom": 87}], "other_changing_bonds": [{"atoms": "O15–H27", "length_ang": 1.191, "bond_order": 0.43}, {"atoms": "O17–H27", "length_ang": 1.218, "bond_order": 0.4}]}, {"point": "intermediate 6", "what": "an adduct", "molecules": "Si₂H₅O₄F₅ + H₃PO₄ + 2 H₂O", "free_energy_at_25_C_kJ_per_mol": {"ωB97M-V": 28.2, "PBE0-D3(BJ)": 36.2, "r²SCAN-D4": 24.2, "LC-ωPBE-D3(BJ)": 26.4, "ωB97M-V in C-PCM": 39.6}, "energy_without_thermal_terms_by_ωB97M-V_kJ_per_mol": -47.7, "centre": "Si6", "centre's_charge": 1.97, "centre's_neighbours": [{"atoms": "Si6–O5", "group": "OH(Si), which leaves", "length_ang": 1.964, "bond_order": 0.33, "charge": -0.86, "hydrogen_bonds_accepted": 0}, {"atoms": "Si6–F7", "group": "F", "length_ang": 1.692, "bond_order": 0.51, "charge": -0.61, "hydrogen_bonds_accepted": 0, "angle_from_the_leaving_atom": 83}, {"atoms": "Si6–F8", "group": "F", "length_ang": 1.658, "bond_order": 0.56, "charge": -0.62, "hydrogen_bonds_accepted": 0, "angle_from_the_leaving_atom": 178}, {"atoms": "Si6–F9", "group": "F", "length_ang": 1.669, "bond_order": 0.54, "charge": -0.63, "hydrogen_bonds_accepted": 0, "angle_from_the_leaving_atom": 87}, {"atoms": "Si6–O10", "group": "OH₂", "length_ang": 1.83, "bond_order": 0.45, "charge": -0.7, "hydrogen_bonds_accepted": 0, "angle_from_the_leaving_atom": 88}, {"atoms": "Si6–O17", "group": "OH", "length_ang": 1.733, "bond_order": 0.57, "charge": -0.86, "hydrogen_bonds_accepted": 1, "angle_from_the_leaving_atom": 85}]}, {"point": "saddle 7", "what": "Between the two ends of its descents, Si6–O5 breaks.", "unstable_mode_per_cm": "55i", "that_mode_mostly_changes": ["O5–Si6"], "free_energy_at_25_C_kJ_per_mol": {"ωB97M-V": 36.8, "PBE0-D3(BJ)": 44.5, "r²SCAN-D4": 34.1, "LC-ωPBE-D3(BJ)": 36.7, "ωB97M-V in C-PCM": 49.3}, "energy_without_thermal_terms_by_ωB97M-V_kJ_per_mol": -37.2, "centre": "Si6", "centre's_charge": 1.99, "centre's_neighbours": [{"atoms": "Si6–O5", "group": "OH(Si), which leaves", "length_ang": 2.308, "bond_order": 0.18, "charge": -0.87, "hydrogen_bonds_accepted": 0}, {"atoms": "Si6–F7", "group": "F", "length_ang": 1.651, "bond_order": 0.56, "charge": -0.6, "hydrogen_bonds_accepted": 0, "angle_from_the_leaving_atom": 78}, {"atoms": "Si6–F8", "group": "F", "length_ang": 1.638, "bond_order": 0.57, "charge": -0.61, "hydrogen_bonds_accepted": 0, "angle_from_the_leaving_atom": 177}, {"atoms": "Si6–F9", "group": "F", "length_ang": 1.661, "bond_order": 0.56, "charge": -0.62, "hydrogen_bonds_accepted": 0, "angle_from_the_leaving_atom": 84}, {"atoms": "Si6–O10", "group": "OH", "length_ang": 1.708, "bond_order": 0.62, "charge": -0.86, "hydrogen_bonds_accepted": 1, "angle_from_the_leaving_atom": 81}, {"atoms": "Si6–O17", "group": "OH₂", "length_ang": 1.839, "bond_order": 0.45, "charge": -0.71, "hydrogen_bonds_accepted": 0, "angle_from_the_leaving_atom": 88}]}, "the products' complex"], "barrier_at_25_C_kJ_per_mol": {"ωB97M-V": 51.1, "PBE0-D3(BJ)": 56.3, "r²SCAN-D4": 51.2, "LC-ωPBE-D3(BJ)": 52.6, "ωB97M-V in C-PCM": 60.7}}, "a_third_path": {"mechanism": "associative: the centre takes a new group, and the bond breaks afterwards", "points": ["the reactants' complex", "held point 1", "intermediate 1", "saddle 1", "intermediate 2", {"point": "saddle 8", "what": "Between the two ends of its descents, Si6–O5 breaks and H24 moves from O14 to O5.", "unstable_mode_per_cm": "149i", "that_mode_mostly_changes": ["O14–H24", "O5–H24"], "free_energy_at_25_C_kJ_per_mol": {"ωB97M-V": 39.1, "PBE0-D3(BJ)": 32.6, "r²SCAN-D4": 24.4, "LC-ωPBE-D3(BJ)": 35.1, "ωB97M-V in C-PCM": 58.1}, "energy_without_thermal_terms_by_ωB97M-V_kJ_per_mol": -30.6, "centre": "Si6", "centre's_charge": 2.04, "centre's_neighbours": [{"atoms": "Si6–O5", "group": "OH(Si), which leaves", "length_ang": 2.001, "bond_order": 0.33, "charge": -0.9, "hydrogen_bonds_accepted": 0}, {"atoms": "Si6–F7", "group": "F", "length_ang": 1.622, "bond_order": 0.6, "charge": -0.58, "hydrogen_bonds_accepted": 0, "angle_from_the_leaving_atom": 83}, {"atoms": "Si6–F8", "group": "F", "length_ang": 1.649, "bond_order": 0.57, "charge": -0.62, "hydrogen_bonds_accepted": 0, "angle_from_the_leaving_atom": 175}, {"atoms": "Si6–F9", "group": "F", "length_ang": 1.616, "bond_order": 0.61, "charge": -0.59, "hydrogen_bonds_accepted": 0, "angle_from_the_leaving_atom": 84}, {"atoms": "Si6–O18", "group": "OH", "length_ang": 1.619, "bond_order": 0.8, "charge": -0.92, "hydrogen_bonds_accepted": 0, "angle_from_the_leaving_atom": 90}], "other_changing_bonds": [{"atoms": "O5–H24", "length_ang": 1.112, "bond_order": 0.51}, {"atoms": "O14–H24", "length_ang": 1.328, "bond_order": 0.31}]}, "the products' complex"], "barrier_at_25_C_kJ_per_mol": {"ωB97M-V": 51.4, "PBE0-D3(BJ)": 44.4, "r²SCAN-D4": 41.5, "LC-ωPBE-D3(BJ)": 51.0, "ωB97M-V in C-PCM": 60.3}}, "other_minima": [{"point": "intermediate 7", "what": "an adduct", "molecules": "Si₂H₄PO₆F₅ + 4 H₂O", "free_energy_at_25_C_kJ_per_mol": {"ωB97M-V": -12.3, "PBE0-D3(BJ)": -11.8, "r²SCAN-D4": -17.1, "LC-ωPBE-D3(BJ)": -15.9, "ωB97M-V in C-PCM": -2.2}, "energy_without_thermal_terms_by_ωB97M-V_kJ_per_mol": -71.9, "centre": "Si6", "centre's_charge": 2.04, "centre's_neighbours": [{"atoms": "Si6–O5", "group": "O(Si), which leaves", "length_ang": 1.655, "bond_order": 0.66, "charge": -1.02, "hydrogen_bonds_accepted": 0}, {"atoms": "Si6–F7", "group": "F", "length_ang": 1.634, "bond_order": 0.59, "charge": -0.58, "hydrogen_bonds_accepted": 1, "angle_from_the_leaving_atom": 121}, {"atoms": "Si6–F8", "group": "F", "length_ang": 1.631, "bond_order": 0.6, "charge": -0.58, "hydrogen_bonds_accepted": 1, "angle_from_the_leaving_atom": 120}, {"atoms": "Si6–F9", "group": "F", "length_ang": 1.663, "bond_order": 0.56, "charge": -0.63, "hydrogen_bonds_accepted": 0, "angle_from_the_leaving_atom": 92}, {"atoms": "Si6–O15", "group": "O(P)", "length_ang": 1.8, "bond_order": 0.48, "charge": -0.97, "hydrogen_bonds_accepted": 0, "angle_from_the_leaving_atom": 88}]}, {"point": "intermediate 8", "what": "an adduct", "molecules": "Si₂H₆PO₇F₅ + 3 H₂O", "free_energy_at_25_C_kJ_per_mol": {"ωB97M-V": -9.3, "PBE0-D3(BJ)": -1.9, "r²SCAN-D4": -10.9, "LC-ωPBE-D3(BJ)": -11.8, "ωB97M-V in C-PCM": -0.6}, "energy_without_thermal_terms_by_ωB97M-V_kJ_per_mol": -86.5, "centre": "Si6", "centre's_charge": 1.95, "centre's_neighbours": [{"atoms": "Si6–O5", "group": "O(Si), which leaves", "length_ang": 1.72, "bond_order": 0.56, "charge": -1.04, "hydrogen_bonds_accepted": 0}, {"atoms": "Si6–F7", "group": "F", "length_ang": 1.712, "bond_order": 0.49, "charge": -0.61, "hydrogen_bonds_accepted": 1, "angle_from_the_leaving_atom": 173}, {"atoms": "Si6–F8", "group": "F", "length_ang": 1.691, "bond_order": 0.51, "charge": -0.6, "hydrogen_bonds_accepted": 1, "angle_from_the_leaving_atom": 94}, {"atoms": "Si6–F9", "group": "F", "length_ang": 1.663, "bond_order": 0.54, "charge": -0.63, "hydrogen_bonds_accepted": 0, "angle_from_the_leaving_atom": 93}, {"atoms": "Si6–O15", "group": "O(P)", "length_ang": 1.828, "bond_order": 0.44, "charge": -0.96, "hydrogen_bonds_accepted": 0, "angle_from_the_leaving_atom": 87}, {"atoms": "Si6–O16", "group": "OH₂", "length_ang": 1.873, "bond_order": 0.41, "charge": -0.69, "hydrogen_bonds_accepted": 0, "angle_from_the_leaving_atom": 89}]}], "ways_into_side_wells": [{"from": "the reactants' complex", "to": "intermediate 7", "point": "saddle 9", "what": "Between the two ends of its descents, Si6–O15 forms.", "unstable_mode_per_cm": "46i", "that_mode_mostly_changes": ["Si6–O15"], "free_energy_at_25_C_kJ_per_mol": {"ωB97M-V": 20.0, "PBE0-D3(BJ)": 21.4, "r²SCAN-D4": 13.4, "LC-ωPBE-D3(BJ)": 22.2, "ωB97M-V in C-PCM": 24.9}, "energy_without_thermal_terms_by_ωB97M-V_kJ_per_mol": -45.8, "centre": "Si6", "centre's_charge": 2.12, "centre's_neighbours": [{"atoms": "Si6–O5", "group": "O(Si), which leaves", "length_ang": 1.59, "bond_order": 0.74, "charge": -1.02, "hydrogen_bonds_accepted": 0}, {"atoms": "Si6–F7", "group": "F", "length_ang": 1.582, "bond_order": 0.66, "charge": -0.56, "hydrogen_bonds_accepted": 0, "angle_from_the_leaving_atom": 117}, {"atoms": "Si6–F8", "group": "F", "length_ang": 1.588, "bond_order": 0.65, "charge": -0.56, "hydrogen_bonds_accepted": 0, "angle_from_the_leaving_atom": 116}, {"atoms": "Si6–F9", "group": "F", "length_ang": 1.603, "bond_order": 0.63, "charge": -0.58, "hydrogen_bonds_accepted": 0, "angle_from_the_leaving_atom": 104}, {"atoms": "Si6–O15", "group": "O(P)", "length_ang": 2.546, "bond_order": 0.13, "charge": -1.01, "hydrogen_bonds_accepted": 1, "angle_from_the_leaving_atom": 82}]}], "net_reaction": {"about": "That bond's reaction with the neutral reagent, between separate molecules in the continuum with no explicit water, each at 1 mol/L but for water, which is pure. Against eight measured equilibria, ωB97M-V's net reactions are 28 kJ/mol (109%) too favourable for the four in which HF replaces a borate's OH, and 6 (47%) off on average for the rest.", "smiles": "O + O[Si](F)(F)O[Si](F)(F)F >> O[Si](F)(F)F + O[Si](O)(F)F", "free_energy_at_25_C_kJ_per_mol": {"ωB97M-V": -11.0, "PBE0-D3(BJ)": -10.4, "r²SCAN-D4": -10.7, "LC-ωPBE-D3(BJ)": -9.6, "CCSD(T)": -7.4, "ωB97M-V in C-PCM": -10.4}, "energy_without_thermal_terms_by_ωB97M-V_kJ_per_mol": 7.2}, "other_saddles_or_held_points": {"about": "These are the structures' own B3LYP-D4 energies, with no thermal terms, above the reactants' complex. None is on the paths above.", "list": [{"between": ["intermediate 8", "intermediate 7"], "is_a_saddle": true, "energy_kJ_per_mol": -0.4, "changing_bonds_ang": ["Si–O 2.83"]}, {"between": ["intermediate 8", "intermediate 2"], "is_a_saddle": true, "energy_kJ_per_mol": 1.5, "changing_bonds_ang": ["Si–O 2.49", "O–H 1.02", "O–H 1.56"]}, {"between": ["intermediate 6", "an adduct"], "is_a_saddle": true, "energy_kJ_per_mol": 20.8, "changing_bonds_ang": ["O–H 1.22", "O–H 1.20"]}, {"between": ["the reactants' complex", "intermediate 2"], "is_a_saddle": true, "energy_kJ_per_mol": 25.0, "changing_bonds_ang": ["Si–O 2.23", "O–H 1.49", "O–H 1.03"]}]}, "starts_in_the_search": 9080, "series": ["SiF₃ bound to another Si through O, in which what changes is the group that leaves", "SiF₃–OSi(OH)F₂ with each etchant"], "structures_ang": {"the separate cluster": ["O -0.432 1.867 -1.147", "Si -0.924 0.371 -0.871", "F -2.399 0.310 -0.282", "F -0.963 -0.514 -2.192", "O 0.076 -0.316 0.177", "Si 1.107 -0.892 1.232", "F 1.940 -2.084 0.618", "F 0.362 -1.435 2.514", "F 2.125 0.220 1.701", "H -0.892 2.473 -1.750"], "the reactants' complex": ["O 0.788 -2.110 -1.416", "Si -0.337 -2.721 -0.476", "F -0.624 -4.211 -0.959", "F 0.127 -2.882 1.045", "O -1.761 -1.955 -0.486", "Si -2.710 -0.681 -0.459", "F -4.112 -1.104 -1.071", "F -3.029 -0.163 0.999", "F -2.203 0.519 -1.352", "O -0.522 3.453 -1.876", "O -0.228 0.171 0.707", "P 1.003 0.968 0.149", "O 0.714 2.495 0.128", "O 2.153 0.859 1.206", "O 1.339 0.409 -1.202", "O -0.404 -0.187 3.226", "O 0.171 1.396 -3.485", "O 2.093 -1.308 2.670", "H 1.037 -1.131 -1.374", "H -1.483 3.461 -1.748", "H -0.350 2.768 -2.576", "H -0.340 0.105 1.726", "H 0.185 2.877 -0.678", "H 2.195 -0.002 1.734", "H -0.408 0.621 3.763", "H 0.486 -0.581 3.347", "H 0.858 1.605 -4.137", "H 0.648 0.986 -2.725", "H 2.892 -1.567 3.156", "H 1.820 -2.094 2.166"], "held point 1": ["O 0.661 0.383 1.849", "Si 1.006 1.615 0.903", "F 2.109 2.503 1.629", "F 1.654 1.159 -0.480", "O -0.242 2.571 0.558", "Si -1.280 3.695 0.154", "F -2.766 3.165 0.207", "F -1.009 4.278 -1.289", "F -1.190 4.914 1.161", "O 0.428 -0.528 -2.743", "O -0.102 -4.129 0.516", "P 0.260 -2.663 0.040", "O 1.808 -2.462 0.112", "O -0.494 -1.715 0.920", "O -0.104 -2.625 -1.465", "O -1.515 1.162 -2.052", "O -2.598 -0.166 0.044", "O 2.692 -1.587 2.369", "H 0.171 -0.435 1.501", "H 0.130 -1.746 -1.993", "H 1.237 -0.139 -2.376", "H 0.332 -4.848 0.023", "H 2.190 -2.145 1.008", "H -1.877 -0.752 0.370", "H -0.295 0.130 -2.530", "H -2.206 1.301 -2.717", "H -1.964 0.698 -1.298", "H -2.796 0.424 0.787", "H 2.149 -0.779 2.460", "H 3.611 -1.278 2.332"], "intermediate 1": ["O 1.692 -1.843 1.507", "Si 0.471 -2.870 1.692", "F 0.897 -4.341 1.246", "F 0.160 -3.007 3.251", "O -0.839 -2.462 0.881", "Si -2.063 -1.459 0.455", "F -3.030 -1.885 1.731", "F -3.212 -1.857 -0.612", "F -1.978 0.091 0.982", "O 0.331 2.201 -3.313", "O -0.048 2.031 0.405", "P 1.362 1.460 -0.039", "O 2.416 1.819 1.044", "O 1.799 2.328 -1.246", "O 1.263 -0.016 -0.318", "O -2.011 0.852 -2.659", "O 2.496 0.316 3.108", "O -1.069 -0.955 -1.019", "H 1.611 -1.148 0.784", "H 0.093 3.083 -3.638", "H -0.525 1.755 -3.107", "H -0.717 1.365 0.670", "H 2.429 1.233 1.893", "H 1.188 2.287 -2.083", "H -2.647 1.440 -2.218", "H -1.483 -0.294 -1.660", "H 2.218 -0.554 2.748", "H 1.822 0.550 3.766", "H -0.140 -0.616 -0.822", "H -2.484 0.498 -3.431"], "saddle 1": ["O 0.781 -1.358 -1.577", "Si 1.621 -0.182 -2.292", "F 3.157 -0.562 -2.092", "F 1.378 -0.213 -3.871", "O 1.412 1.300 -1.730", "Si 0.130 2.293 -1.340", "F 1.134 3.364 -0.538", "F -0.973 1.250 -2.094", "F -0.304 3.474 -2.378", "O -2.085 -0.151 0.511", "O 1.513 -2.337 3.177", "P 0.966 -1.447 1.993", "O 1.238 -2.420 0.796", "O -0.576 -1.366 2.262", "O 1.619 -0.118 1.853", "O -0.693 2.032 0.132", "O 0.448 2.178 2.253", "O -1.817 -1.662 -1.731", "H -0.213 -1.462 -1.694", "H -3.007 -0.050 0.797", "H -2.102 -0.714 -0.304", "H 1.501 -1.916 4.055", "H 1.095 -2.026 -0.115", "H -1.149 -0.873 1.587", "H -0.173 2.170 1.154", "H -1.310 1.237 0.202", "H -0.183 2.137 2.990", "H 0.921 1.289 2.228", "H -2.223 -1.279 -2.527", "H -2.106 -2.588 -1.708"], "intermediate 2": ["O -0.367 -0.896 2.812", "Si 0.656 -1.935 2.145", "F -0.077 -3.316 1.799", "F 1.699 -2.346 3.286", "O 1.411 -1.467 0.814", "Si 2.373 -0.221 0.269", "F 2.571 0.399 1.830", "F 2.218 -0.820 -1.334", "F 3.981 -0.476 0.166", "O 0.211 1.406 -2.457", "O -2.103 0.959 -1.340", "P -2.287 0.096 -0.054", "O -3.848 -0.087 0.089", "O -1.789 -1.346 -0.287", "O -1.701 0.729 1.178", "O -0.128 -1.940 -2.056", "O 1.696 1.237 -0.200", "O 0.106 2.494 1.235", "H -0.904 -0.286 2.238", "H 0.391 0.755 -3.156", "H 0.228 2.272 -2.896", "H -1.179 1.111 -1.729", "H 0.747 -1.545 -1.841", "H -1.092 -1.554 -1.046", "H -0.373 -1.582 -2.924", "H -4.320 0.662 0.494", "H 1.283 1.273 -1.098", "H 0.855 2.007 0.669", "H -0.682 1.825 1.242", "H 0.424 2.591 2.151"], "saddle 2": ["O -2.102 2.287 0.273", "Si -0.777 2.315 1.149", "F -1.029 1.881 2.666", "F -0.300 3.835 1.223", "O 0.417 1.374 0.555", "Si 2.154 0.957 1.273", "F 3.699 0.742 1.827", "F 2.682 1.231 -0.248", "F 1.919 2.249 2.229", "O -0.923 -1.521 1.655", "O 0.884 -2.058 -1.665", "P -0.322 -1.105 -1.802", "O -1.445 -1.624 -0.851", "O 0.020 0.347 -1.588", "O -0.872 -1.342 -3.256", "O 3.188 -1.047 -1.905", "O -3.573 0.256 -0.382", "O 1.656 -0.529 1.700", "H -2.657 1.470 0.054", "H -1.595 -1.018 2.146", "H -0.893 -2.394 2.079", "H 1.837 -1.652 -1.769", "H -1.239 -1.605 0.154", "H 0.222 0.872 -0.465", "H 3.864 -1.592 -1.470", "H 3.176 -0.208 -1.407", "H -4.110 -0.081 0.353", "H -1.618 -0.777 -3.530", "H 0.711 -0.785 1.624", "H -2.975 -0.479 -0.619"], "intermediate 3": ["O -2.132 2.291 0.293", "Si -0.806 2.319 1.164", "F -1.033 1.857 2.675", "F -0.329 3.835 1.258", "O 0.399 1.392 0.557", "Si 2.204 0.955 1.306", "F 3.738 0.744 1.863", "F 2.694 1.240 -0.216", "F 1.929 2.250 2.235", "O -0.888 -1.498 1.655", "O 0.863 -2.083 -1.700", "P -0.333 -1.107 -1.830", "O -1.450 -1.619 -0.858", "O 0.023 0.333 -1.632", "O -0.912 -1.383 -3.270", "O 3.189 -1.068 -1.908", "O -3.568 0.263 -0.419", "O 1.671 -0.514 1.719", "H -2.680 1.473 0.048", "H -1.555 -1.003 2.159", "H -0.850 -2.376 2.071", "H 1.811 -1.680 -1.788", "H -1.227 -1.586 0.138", "H 0.230 0.930 -0.392", "H 3.858 -1.610 -1.459", "H 3.177 -0.223 -1.423", "H -4.129 -0.076 0.296", "H -1.657 -0.817 -3.542", "H 0.723 -0.768 1.638", "H -2.961 -0.472 -0.639"], "saddle 3": ["O -0.771 -1.039 2.533", "Si -0.505 0.532 2.474", "F -0.032 1.017 3.912", "F -1.859 1.342 2.174", "O 0.569 1.035 1.356", "Si 2.614 0.328 1.115", "F 4.171 -0.148 1.046", "F 2.874 1.897 0.941", "F 2.334 -0.156 2.619", "O 1.994 -0.511 -0.124", "O -0.408 1.942 -0.796", "P -0.778 0.926 -1.827", "O -2.309 0.743 -2.043", "O -0.213 1.245 -3.265", "O -0.197 -0.493 -1.508", "O 3.528 -2.058 -1.541", "O -3.667 0.193 0.105", "O -1.889 -1.969 0.373", "H -1.183 -1.476 1.715", "H 0.655 -0.494 -0.957", "H 2.627 -1.094 -0.662", "H 0.195 1.469 0.498", "H -2.863 0.567 -1.209", "H -0.421 2.129 -3.617", "H 4.407 -1.685 -1.717", "H 3.137 -2.199 -2.419", "H -3.431 0.776 0.848", "H -4.635 0.227 0.035", "H -1.294 -1.687 -0.348", "H -2.652 -1.358 0.287"], "the products' complex": ["O -1.194 0.470 2.712", "Si -0.621 -1.003 2.968", "F 0.583 -0.974 4.025", "F -1.771 -1.785 3.773", "O -0.115 -1.871 1.722", "Si 2.456 0.548 0.104", "F 1.990 0.407 1.646", "F 3.833 1.341 -0.193", "F 3.193 -0.936 0.099", "O 1.428 0.233 -1.138", "O -2.759 2.637 -1.096", "P -1.671 1.573 -0.699", "O -2.552 0.302 -0.550", "O -0.725 1.423 -1.937", "O -0.891 1.933 0.533", "O 0.898 -2.173 -2.170", "O 1.663 2.281 0.230", "O -1.339 -1.970 -0.631", "H -1.029 1.005 1.888", "H 1.379 -0.691 -1.502", "H -0.593 -2.074 -1.276", "H -2.465 3.565 -1.075", "H 1.441 -2.947 -1.946", "H 0.162 0.989 -1.700", "H 0.832 -2.174 -3.139", "H -2.071 -0.598 -0.609", "H 0.662 2.252 0.383", "H 1.820 2.885 -0.516", "H -1.932 -2.725 -0.768", "H -0.612 -1.923 0.860"], "saddle 4": ["O 2.290 0.668 1.014", "Si 1.700 2.128 0.669", "F 2.368 3.201 1.646", "F 2.208 2.570 -0.780", "O 0.122 2.196 0.799", "Si -1.424 2.301 0.200", "F -2.301 3.126 1.279", "F -1.013 3.575 -0.783", "F -2.499 1.794 -0.931", "O -3.304 -1.129 0.053", "O -0.574 -3.432 1.000", "P 0.192 -2.191 0.405", "O 1.558 -2.837 0.054", "O 0.290 -1.018 1.337", "O -0.591 -1.818 -0.901", "O -0.129 0.567 -1.787", "O -1.720 0.686 1.000", "O 3.372 -1.222 -0.712", "H 1.596 -0.025 1.219", "H -0.411 -0.880 -1.262", "H -4.030 -0.848 -0.527", "H -1.490 -3.262 1.283", "H 2.314 -2.201 -0.258", "H -0.929 0.109 1.220", "H -2.657 -1.561 -0.534", "H 0.759 0.612 -2.177", "H -0.733 0.786 -2.515", "H -2.428 0.061 0.622", "H 4.268 -1.516 -0.485", "H 3.196 -0.438 -0.146"], "intermediate 4": ["O -1.561 -1.322 1.558", "Si -0.312 -0.481 2.198", "F -0.883 0.694 3.117", "F 0.484 -1.419 3.216", "O 0.558 0.032 0.996", "Si 1.961 0.934 0.601", "F 2.335 1.283 2.189", "F 3.185 1.905 0.010", "F 2.936 -0.446 0.573", "O 0.847 2.438 0.527", "O -3.038 0.057 -0.427", "P -1.991 0.970 -1.210", "O -2.863 1.492 -2.432", "O -1.511 2.098 -0.346", "O -0.909 0.092 -1.816", "O 1.742 -2.720 -0.409", "O 1.530 0.595 -1.195", "O -0.683 -2.292 -0.941", "H -2.162 -1.834 2.125", "H -0.109 2.312 0.163", "H -0.778 -1.355 -1.364", "H -2.647 -0.440 0.327", "H 2.261 -3.023 -1.171", "H 1.230 3.234 0.122", "H 2.194 -1.911 -0.084", "H -3.522 2.172 -2.206", "H 1.925 1.196 -1.848", "H 0.562 0.417 -1.460", "H 0.336 -2.464 -0.757", "H -1.116 -2.213 -0.059"], "saddle 5": ["O -0.528 0.951 3.049", "Si -0.169 -0.537 2.587", "F 0.767 -1.210 3.675", "F -1.463 -1.473 2.541", "O 0.435 -0.621 1.061", "Si 2.090 -0.026 0.368", "F 2.655 -0.073 1.930", "F 3.489 0.627 -0.236", "F 2.499 -1.595 0.031", "O 1.284 0.073 -1.255", "O -2.766 2.899 -0.816", "P -1.717 1.748 -0.500", "O -2.653 0.497 -0.184", "O -0.819 1.438 -1.666", "O -0.985 2.204 0.749", "O 0.571 -2.132 -2.551", "O 1.477 1.686 0.660", "O -1.061 -1.802 -0.459", "H -0.843 1.547 2.315", "H 1.164 -0.769 -1.776", "H -0.577 -2.034 -1.299", "H -3.335 2.734 -1.587", "H 1.138 -2.920 -2.552", "H 0.446 0.654 -1.419", "H 0.275 -2.014 -3.468", "H -2.227 -0.370 -0.380", "H 0.475 1.958 0.671", "H 1.997 2.397 0.252", "H -1.390 -2.635 -0.079", "H -0.229 -1.202 0.337"], "intermediate 5": ["O -0.537 0.945 3.048", "Si -0.170 -0.544 2.605", "F 0.786 -1.199 3.684", "F -1.450 -1.496 2.564", "O 0.435 -0.629 1.072", "Si 2.104 -0.018 0.354", "F 2.659 -0.064 1.918", "F 3.495 0.638 -0.255", "F 2.509 -1.588 0.029", "O 1.276 0.063 -1.250", "O -2.762 2.895 -0.812", "P -1.713 1.744 -0.502", "O -2.643 0.489 -0.197", "O -0.809 1.448 -1.667", "O -0.982 2.194 0.751", "O 0.582 -2.132 -2.550", "O 1.476 1.683 0.651", "O -1.114 -1.795 -0.475", "H -0.849 1.536 2.308", "H 1.146 -0.785 -1.764", "H -0.629 -2.030 -1.307", "H -3.332 2.734 -1.585", "H 1.153 -2.917 -2.533", "H 0.446 0.655 -1.419", "H 0.325 -2.010 -3.479", "H -2.205 -0.379 -0.383", "H 0.470 1.953 0.668", "H 1.994 2.402 0.253", "H -1.465 -2.623 -0.109", "H -0.197 -1.170 0.382"], "saddle 6": ["O -0.623 1.016 3.032", "Si -0.237 -0.478 2.604", "F 0.711 -1.089 3.718", "F -1.512 -1.438 2.578", "O 0.407 -0.592 1.101", "Si 2.119 0.215 0.383", "F 2.567 0.285 1.986", "F 3.522 0.867 -0.198", "F 2.621 -1.356 0.203", "O 1.343 0.093 -1.240", "O -2.859 2.699 -1.026", "P -1.768 1.597 -0.722", "O -2.625 0.314 -0.381", "O -0.815 1.337 -1.849", "O -1.061 2.119 0.542", "O 0.824 -2.195 -2.445", "O 1.323 1.793 0.506", "O -1.052 -1.890 -0.511", "H -0.972 1.589 2.311", "H 1.273 -0.800 -1.688", "H -0.504 -2.120 -1.303", "H -3.463 2.497 -1.763", "H 1.427 -2.951 -2.359", "H 0.510 0.630 -1.498", "H 0.643 -2.107 -3.395", "H -2.129 -0.543 -0.496", "H 0.122 1.995 0.515", "H 1.749 2.407 1.124", "H -1.403 -2.723 -0.159", "H -0.138 -1.170 0.429"], "intermediate 6": ["O -0.161 0.725 3.472", "Si -0.586 -0.554 2.606", "F -0.307 -1.929 3.357", "F -2.170 -0.486 2.462", "O -0.002 -0.627 1.075", "Si 1.908 -0.413 0.675", "F 2.079 -0.621 2.345", "F 3.526 -0.204 0.380", "F 1.955 -2.063 0.429", "O 1.445 -0.287 -1.091", "O -0.608 2.429 0.427", "P -1.138 2.149 -1.007", "O -2.393 1.202 -0.931", "O -1.755 3.545 -1.409", "O -0.086 1.629 -1.929", "O 0.306 -2.295 -2.417", "O 1.591 1.283 0.840", "O -1.588 -1.341 -0.744", "H 0.779 0.951 3.556", "H 1.133 -1.100 -1.580", "H -1.033 -1.759 -1.453", "H 0.314 1.986 0.626", "H 0.594 -3.211 -2.268", "H -2.254 3.557 -2.245", "H 0.259 -2.186 -3.380", "H -2.166 0.228 -0.925", "H 0.886 0.495 -1.413", "H 2.359 1.851 0.687", "H -2.239 -2.004 -0.463", "H -0.650 -0.949 0.319"], "saddle 7": ["O -0.954 0.366 2.926", "Si -0.525 -1.140 2.580", "F 0.405 -1.674 3.753", "F -1.786 -2.125 2.590", "O 0.186 -1.286 1.127", "Si 2.171 -0.418 0.332", "F 2.390 -0.348 1.967", "F 3.593 0.240 -0.146", "F 2.654 -2.006 0.286", "O 1.339 -0.556 -1.153", "O -2.848 2.039 -1.366", "P -1.831 1.018 -0.734", "O -2.758 -0.224 -0.523", "O -0.788 0.687 -1.845", "O -1.190 1.526 0.521", "O 1.738 2.814 -1.569", "O 1.422 1.256 0.469", "O -1.344 -2.453 -0.682", "H -1.177 0.924 2.137", "H 1.404 -1.426 -1.575", "H -0.965 -2.607 -1.564", "H -2.553 2.967 -1.377", "H 2.588 2.732 -2.030", "H 0.065 0.182 -1.566", "H 1.076 2.493 -2.205", "H -2.298 -1.115 -0.607", "H 0.429 1.345 0.591", "H 1.620 1.860 -0.329", "H -1.757 -3.292 -0.417", "H -0.310 -1.780 0.410"], "saddle 8": ["O 2.317 -0.269 -0.206", "Si 1.755 -0.418 1.288", "F 2.681 -1.373 2.166", "F 1.855 1.014 1.978", "O 0.224 -0.972 1.317", "Si -0.997 -1.224 2.883", "F 0.304 -0.741 3.722", "F -1.884 -1.503 4.244", "F -1.006 -2.772 2.418", "O 1.602 -2.031 -1.954", "O -1.890 0.888 -0.288", "P -1.570 -0.120 -1.373", "O -2.875 -0.676 -2.071", "O -0.840 -1.345 -0.845", "O -0.782 0.558 -2.560", "O -0.340 2.792 0.110", "O 1.343 1.899 -1.600", "O -2.037 -0.166 2.234", "H 2.120 -0.974 -0.917", "H 0.640 -1.918 -1.783", "H 1.739 -1.740 -2.869", "H -1.034 2.000 -0.009", "H -3.452 -0.005 -2.477", "H -0.259 -1.180 0.338", "H 0.426 2.554 -0.527", "H 0.006 2.768 1.021", "H 1.886 1.202 -1.162", "H 0.036 1.068 -2.294", "H -1.911 0.228 1.339", "H 1.944 2.455 -2.122"], "intermediate 7": ["O -2.233 1.544 0.592", "Si -0.904 2.382 0.908", "F -1.324 3.880 1.275", "F -0.243 1.840 2.260", "O 0.195 2.479 -0.262", "Si 1.173 1.433 -1.092", "F 2.634 0.988 -0.510", "F 0.654 0.733 -2.470", "F 1.873 2.671 -1.954", "O 3.015 0.262 2.227", "O 1.172 -1.421 1.732", "P 0.537 -1.357 0.324", "O 1.385 -2.233 -0.626", "O -0.874 -1.984 0.416", "O 0.428 0.081 -0.166", "O -2.474 0.028 -1.504", "O 0.880 -2.035 -3.103", "O -2.560 -0.895 1.948", "H -2.334 0.990 -0.252", "H 3.857 -0.145 2.488", "H 3.183 0.670 1.358", "H 1.942 -0.763 1.947", "H 1.163 -2.192 -1.638", "H -1.553 -1.546 1.077", "H -2.107 -0.830 -1.229", "H -3.400 -0.154 -1.729", "H 0.070 -2.503 -3.363", "H 0.668 -1.087 -3.183", "H -2.554 0.042 1.654", "H -2.271 -0.880 2.875"], "intermediate 8": ["O -1.984 0.791 -1.244", "Si -0.598 1.060 -2.035", "F -0.122 -0.306 -2.729", "F -0.961 2.027 -3.261", "O 0.564 1.765 -1.213", "Si 1.647 1.285 0.034", "F 2.557 0.786 1.396", "F 2.609 0.339 -0.986", "F 2.622 2.618 -0.164", "O -1.930 1.963 1.273", "O 1.163 -1.159 2.551", "P 0.341 -1.335 1.228", "O 0.721 -2.646 0.506", "O -1.120 -1.478 1.717", "O 0.545 -0.145 0.317", "O 0.614 2.266 1.250", "O 2.459 -2.350 -1.287", "O -2.764 -1.605 -0.288", "H -2.260 -0.122 -0.965", "H -2.113 1.598 0.378", "H -2.389 2.817 1.304", "H 1.873 -0.482 2.441", "H 1.444 -2.563 -0.253", "H -1.808 -1.587 0.976", "H 0.935 2.252 2.167", "H -0.406 2.152 1.275", "H 2.110 -2.571 -2.166", "H 2.572 -1.373 -1.286", "H -3.712 -1.621 -0.076", "H -2.610 -2.378 -0.859"], "saddle 9": ["O 0.412 -1.314 -2.191", "Si -0.781 -0.307 -2.523", "F -1.002 -0.188 -4.099", "F -2.154 -0.901 -1.984", "O -0.577 1.185 -1.969", "Si -0.155 2.558 -1.288", "F 1.383 2.928 -1.320", "F -0.867 2.912 0.086", "F -0.772 3.682 -2.252", "O -2.211 -2.502 1.029", "O -1.221 -0.142 0.867", "P 0.249 0.093 1.345", "O 0.247 0.702 2.788", "O 0.917 -1.302 1.592", "O 0.957 0.968 0.359", "O 0.223 -3.133 -0.127", "O 2.605 -0.283 -1.372", "O 0.162 3.294 2.863", "H 1.332 -0.954 -1.911", "H -0.224 3.565 2.013", "H -2.306 -2.858 1.926", "H -1.644 -1.062 1.018", "H 0.201 1.717 2.835", "H 3.194 -0.923 -0.944", "H 0.756 -3.938 -0.223", "H 0.278 -2.652 -0.983", "H -1.437 -2.969 0.641", "H 2.171 0.217 -0.636", "H 0.708 -2.034 0.923", "H -0.444 3.642 3.537"]}, "run_times": ["search by a learned potential (OrbMol-v2) plus a model of solvation (30 atoms): 773 s on 32 vCPUs (AMD EPYC).", "convergence of saddles, with the descents to their ends, by B3LYP-D4 in C-PCM water, in PySCF, 16 runs (30 atoms): 422 to 3,024 s each on 16 vCPUs (AMD EPYC, Intel Xeon).", "relaxation of the lowest candidates by B3LYP-D4 in C-PCM water, in PySCF, 16 runs (30 atoms): 60 to 1,229 s each on 16 vCPUs (AMD EPYC, Intel Xeon).", "vibrations by B3LYP-D4 in C-PCM water, in PySCF, 23 runs (30 atoms): 851 to 1,762 s each on 32 vCPUs (AMD EPYC, Intel Xeon).", "def2-TZVPD single points in PySCF, in four functionals in SMD water, and in ωB97M-V also in C-PCM and a vacuum, 24 runs (30 atoms): 1,053 to 1,850 s each on 8 vCPUs (AMD EPYC, Intel Xeon).", "search by a learned potential (OrbMol-v2) plus a model of solvation, 4 runs (3 to 10 atoms): 10 to 264 s each on 4 vCPUs (AMD EPYC).", "relaxation of the lowest candidates by B3LYP-D4 in C-PCM water, in PySCF, 4 runs (3 to 10 atoms): 16 to 411 s each on 4 vCPUs (AMD EPYC).", "vibrations by B3LYP-D4 in C-PCM water, in PySCF, 4 runs (3 to 10 atoms): 7 to 162 s each on 4 vCPUs (AMD EPYC).", "search by a learned potential (OrbMol-v2) plus a model of solvation, 2 runs (20 atoms): 369 to 636 s each on 16 vCPUs (AMD EPYC, Intel Xeon).", "relaxation of the lowest candidates by B3LYP-D4 in C-PCM water, in PySCF, 2 runs (20 atoms): 146 to 182 s each on 8 vCPUs (AMD EPYC).", "vibrations by B3LYP-D4 in C-PCM water, in PySCF, 2 runs (20 atoms): 343 to 352 s each on 16 vCPUs (AMD EPYC, Intel Xeon).", "def2-TZVPD single points in PySCF, in four functionals in SMD water, and in ωB97M-V also in C-PCM and a vacuum, 6 runs (3 to 20 atoms): 18 to 464 s each on 4 vCPUs (AMD EPYC, Intel Xeon)."]}